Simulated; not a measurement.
{"formula": "Rb2LiLa(BO3)2", "space_group": "P2_1/c", "property": "orbital make-up of the electronic states", "method": {"name": "r²SCAN, with Löwdin's projections of the states", "program": "our DFT code", "known_error": "In our tests on 61 crystals, our DFT code and VASP agreed within 0.05 eV on a centre and 1 point on a share nine times in ten, but another choice of orbitals often changes a share by 10 to 60% of itself, and typically moves a centre by 0.1 eV, or by 0.3 for an early metal's d and 0.7 for a metal's p."}, "notes": ["Our DFT code projects the states on free atoms' orbitals, made orthogonal by Löwdin's method, and our own script averages over energy, so counts and shares are approximate.", "A shell's centre is the mean energy of the middle 80% of its filled states, over all its element's atoms, and its marks are the means around their 10% and 90% points. Its count includes its share of the bonds, so a formally empty shell has one too.", "What a shell has below the lowest energy that is counted, as in the 2s bands of N, O and F, is left out, so its count can be short.", "Energies are from the valence-band top, and states are counted down to −12 eV, or −17 for Rb 4p. A shell may have gaps between its marks, so its centre is a mean and needn't be a level. Weight in a distant band can pull a mark far out, and the centre too.", "The shares of the highest filled and the lowest empty state are means over any states that are degenerate with them. Those within 0.3 eV can differ, since a flatter band nearby can outweigh that state.", "The d shell of La is wide enough to take in part of the neighbours' states, so its weight in the filled states can be too high.", "The f shell of La is empty in the free atom, so its count is mixed in from other states, and its weight in the filled states depends much on the projection.", "r²SCAN puts the empty f levels of La too low, so their share of the lowest empty states can be too high.", "These states are calculated without spin–orbit coupling, which would split Rb 4p.", "The remaining notes are on the crystal's structure and ground state.", "The gap in r²SCAN is typically 20 to 30% too narrow, by our tests."], "caution": "Some of these results are doubtful; see the notes after them.", "structure": {"cell": {"a": 7.233, "b": 9.775, "c": 10.201, "beta": 90.81}, "sites": [["Rb", "4e", 0.18, 0.0774, 0.0808], ["Rb", "4e", 0.2548, 0.0895, 0.4569], ["Li", "4e", 0.0583, 0.1544, 0.756], ["La", "4e", 0.3562, 0.7336, 0.2601], ["B", "4e", 0.1765, 0.7279, 0.0048], ["B", "4e", 0.3458, 0.0659, 0.7695], ["O", "4e", 0.087, 0.6817, 0.8939], ["O", "4e", 0.0873, 0.7172, 0.61], ["O", "4e", 0.1956, 0.5152, 0.2981], ["O", "4e", 0.3177, 0.2044, 0.7473], ["O", "4e", 0.3693, 0.7196, 0.0097], ["O", "4e", 0.4805, 0.5093, 0.7423]], "relaxed_in": "r²SCAN", "starting_structure": "a measured one from the Crystallography Open Database"}, "values": {"filled_shells": {"Rb 4p": {"electrons_per_atom": 5.9, "centre_eV": -9.46, "lower_mark_eV": -9.8, "upper_mark_eV": -9.2}, "La 5d": {"electrons_per_atom": 1.1, "centre_eV": -2.47, "lower_mark_eV": -4.7, "upper_mark_eV": -0.7}, "La 4f": {"electrons_per_atom": 0.2, "centre_eV": -1.57, "lower_mark_eV": -4.3, "upper_mark_eV": -0.4}, "B 2p": {"electrons_per_atom": 1.1, "centre_eV": -3.75, "lower_mark_eV": -4.5, "upper_mark_eV": -3.2}, "O 2p": {"electrons_per_atom": 5.0, "centre_eV": -2.15, "lower_mark_eV": -4.7, "upper_mark_eV": -0.5}}, "shares_within_0.3_eV_of_the_valence_band_top_percent": {"O 2p": 94, "La 5d": 2, "La 4f": 1, "the rest": 3}, "shares_within_0.3_eV_of_the_conduction_band_bottom_percent": {"La 4f": 15, "La 5d": 2, "O 2p": 2, "B 2p": 1, "the rest": 80}, "shares_of_the_highest_filled_state_percent": {"O 2p": 94, "La 5d": 2, "the rest": 4}, "shares_of_the_lowest_empty_state_percent": {"La 4f": 9, "La 5d": 2, "O 2p": 1, "B 2p": 1, "the rest": 89}}, "ground_state": {"method": "r²SCAN", "program": "our DFT code", "energy_above_hull_meV_per_atom": 0, "magnetic_order": "none"}, "notes_on_the_results": {"notes": ["The highest energy at which Rb 4p holds most of the states is −9.10 eV, and the next band begins 3.55 eV above that.", "The rest of the states lies in shells that aren't named, such as most elements' outer s, or in no orbital, as between the atoms. At the conduction-band bottom it is so large that the named shells are a poor description. Most metals' empty p shells aren't projected on, so their neighbours' counts and shares take in part of that weight."]}, "run_times": {"this_property": ["Our DFT code, r²SCAN single point with density of states (48 atoms, 36 k-points, 288-point k-mesh for the density of states): 2.9 min on 16 vCPUs (AMD EPYC)."]}}